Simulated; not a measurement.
{"formula": "C6H4Cl3CsN2O3", "space_group": "P2_1/m", "property": "orbital make-up of the electronic states", "method": {"name": "r²SCAN+rVV10, with Löwdin's projections of the states", "program": "our DFT code", "known_error": "In our tests on 61 crystals, our DFT code and VASP agreed within 0.05 eV on a centre and 1 point on a share nine times in ten, but another choice of orbitals often changes a share by 10 to 60% of itself, and typically moves a centre by 0.1 eV, or by 0.3 for an early metal's d and 0.7 for a metal's p."}, "notes": ["Our DFT code projects the states on free atoms' orbitals, made orthogonal by Löwdin's method, and our own script averages over energy, so counts and shares are approximate.", "A shell's centre is the mean energy of the middle 80% of its filled states, over all its element's atoms, and its marks are the means around their 10% and 90% points. Its count includes its share of the bonds, so a formally empty shell has one too.", "Energies are from the valence-band top, and states are counted down to −12 eV, or −17 for Cs 5p. A shell may have gaps between its marks, so its centre is a mean and needn't be a level. Weight in a distant band can pull a mark far out, and the centre too.", "The shares of the highest filled and the lowest empty state are means over any states that are degenerate with them. Those within 0.3 eV can differ, since a flatter band nearby can outweigh that state.", "The rest of the states lies in shells that aren't named, such as most elements' outer s, or in no orbital, as between the atoms. Most metals' empty p shells aren't projected on, so their neighbours' counts and shares take in part of that weight.", "The empty d shell of Cs isn't projected on, so the other atoms' shares take in part of that weight.", "These states are calculated without spin–orbit coupling, which would split Cs 5p.", "The remaining notes are on the crystal's structure and ground state.", "The gap in r²SCAN+rVV10 is typically 20 to 30% too narrow, by our tests."], "caution": "Some of these results are doubtful; see the notes after them.", "values": {"filled_shells": {"Cs 5p": {"electrons_per_atom": 6.0, "centre_eV": -6.95, "lower_mark_eV": -7.4, "upper_mark_eV": -5.7}, "C 2p": {"electrons_per_atom": 2.3, "centre_eV": -6.0, "lower_mark_eV": -10.6, "upper_mark_eV": -1.1}, "O 2p": {"electrons_per_atom": 4.8, "centre_eV": -3.53, "lower_mark_eV": -7.5, "upper_mark_eV": -1.2}, "N 2p": {"electrons_per_atom": 3.8, "centre_eV": -5.06, "lower_mark_eV": -9.9, "upper_mark_eV": -0.7}, "H 1s": {"electrons_per_atom": 0.4, "centre_eV": -7.64, "lower_mark_eV": -10.0, "upper_mark_eV": -5.0}, "Cl 3p": {"electrons_per_atom": 5.0, "centre_eV": -3.77, "lower_mark_eV": -7.0, "upper_mark_eV": -1.8}}, "shares_within_0.3_eV_of_the_valence_band_top_percent": {"N 2p": 40, "C 2p": 35, "Cl 3p": 20, "O 2p": 3, "the rest": 2}, "shares_within_0.3_eV_of_the_conduction_band_bottom_percent": {"C 2p": 77, "Cl 3p": 6, "N 2p": 6, "O 2p": 2, "the rest": 8}, "shares_of_the_highest_filled_state_percent": {"C 2p": 37, "N 2p": 34, "Cl 3p": 24, "O 2p": 2, "the rest": 2}, "shares_of_the_lowest_empty_state_percent": {"C 2p": 75, "N 2p": 9, "Cl 3p": 5, "O 2p": 1, "the rest": 10}}, "structure": {"cell": {"a": 7.035, "b": 6.582, "c": 11.632, "beta": 102.79}, "sites": [["Cs", "2e", 0.2187, 0.25, 0.1242], ["C", "2e", 0.1309, 0.25, 0.8295], ["C", "2e", 0.2061, 0.25, 0.5296], ["C", "2e", 0.2324, 0.25, 0.7279], ["C", "2e", 0.4066, 0.25, 0.5409], ["C", "2e", 0.4327, 0.25, 0.7486], ["C", "2e", 0.5293, 0.25, 0.6549], ["O", "2e", 0.6716, 0.25, 0.1727], ["O", "4f", 0.0914, 0.0799, 0.8674], ["N", "2e", 0.1189, 0.25, 0.6193], ["N", "2e", 0.7237, 0.25, 0.6745], ["H", "2e", 0.801, 0.25, 0.6107], ["H", "2e", 0.8007, 0.25, 0.7585], ["H", "4f", 0.2481, 0.6326, 0.8364], ["Cl", "2e", 0.0499, 0.25, 0.3919], ["Cl", "2e", 0.5156, 0.25, 0.422], ["Cl", "2e", 0.5674, 0.25, 0.8937]], "relaxed_in": "r²SCAN+rVV10", "starting_structure": "a measured one from the Crystallography Open Database"}, "ground_state": {"method": "r²SCAN+rVV10", "program": "our DFT code", "energy_above_hull_meV_per_atom": 229, "magnetic_order": "none"}, "notes_on_the_results": {"notes": ["What a shell has below the lowest energy that is counted, as in the 2s bands of N, O and F, is left out, so its count can be short. That limit may run through a band here, so the marks and centres of C 2p and H 1s may depend on it.", "Cs 5p nowhere holds most of the states, so it has no band of its own."]}, "run_times": {"this_property": ["Our DFT code, r²SCAN+rVV10 single point with density of states (38 atoms, 48 k-points, 360-point k-mesh for the density of states): 55 s on 16 vCPUs (AMD EPYC)."]}}